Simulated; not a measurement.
{"formula": "CrPSe4", "space_group": "P-1", "property": "refractive index and optical absorption", "method": {"name": "r²SCAN+rVV10 by independent particles, moved to HSE06's gap, without excitons, local fields, phonons or spin–orbit coupling", "program": "dft", "known_error": "We have no test on magnets, and in our tests on 54 other crystals with direct gaps over 1.2 eV, it missed the refractive index measured below the gap by 3% on average."}, "notes": ["In a magnet one shift for all transitions is crude, and those within an ion's own shell, which colour many such crystals, are missing. Local fields would lower the index and the absorption most for light polarised perpendicular to its chains.", "HSE06 can open a false gap in a magnetic chalcogenide, pnictide or intermetallic compound of V, Cr, Fe, Co or Ni that is really a metal, or make a real gap far too wide: in one of our tests three times the measured one.", "The onsets share the error of HSE06's gap. In our tests on 44 magnetic insulators of 3d metals, HSE06 missed the measured gap, mostly an edge of absorption, by 0.7 eV on average, and was usually too wide.", "The remaining notes are on the crystal's structure and ground state.", "Without a U, the gap in r²SCAN+rVV10 of a compound with moments on an open d shell can be several times too narrow.", "r²SCAN+rVV10 can choose the wrong magnetic order, or give one to a crystal that really has none."], "caution": "Some of these results are doubtful; see the notes after them.", "structure": {"cell": {"a": 6.192, "b": 6.89, "c": 7.175, "alpha": 86, "beta": 80.29, "gamma": 90.4}, "sites": [["Cr", "2i", 0.2252, 0.3818, 0.1207], ["P", "2i", 0.2956, 0.7202, 0.7795], ["Se", "2i", 0.0574, 0.7393, 0.5904], ["Se", "2i", 0.0705, 0.7279, 0.0613], ["Se", "2i", 0.4212, 0.0869, 0.2505], ["Se", "2i", 0.4576, 0.4286, 0.7814]], "relaxed_in": "r²SCAN+rVV10", "starting_structure": "a calculated one from the Alexandria database"}, "values": {"refractive_index_at_long_wavelengths": 2.78, "electronic_permittivity": 7.73, "refractive_index_at_589_nm": 3.34, "refractive_index_at_589_nm_by_polarisation": {"at 41° from b": 2.73, "at 46° from c": 3.31, "along a": 3.88}, "birefringence_at_long_wavelengths": 0.653, "birefringence_at_589_nm": 1.15, "abbe_number": null, "onset_of_direct_absorption_at_1_per_μm_eV": 1.76, "onset_above_band_gap_eV": 0.18, "onset_of_direct_absorption_at_10_per_μm_eV": 2.26, "direct_absorption_at_589_nm_per_μm": 4.8, "efficiency_of_an_ideal_solar_cell_0.5_μm_thick_by_direct_absorption_percent": 24.6}, "ground_state": {"method": "r²SCAN+rVV10", "program": "dft", "energy_above_hull_meV_per_atom": 51, "magnetic_order": "antiferromagnetic", "kind_of_order_is_decided_in_this_method": false}, "notes_on_the_results": {"notes": ["Every transition is moved up by 0.55 eV, which makes the least direct gap 1.69 eV, as in HSE06. The band gap in HSE06 is 1.58 eV, and without phonons nothing is absorbed between the two.", "The transition across r²SCAN+rVV10's least direct gap is weak: its Kane energy 2|p|²/m is 0.03 eV, as a mean over polarisations. The first transition at that point whose mean Kane energy is 1 eV or more lies 0.96 eV higher.", "Some polarisation reaches 1 per μm at 1.71 eV, and at 1.95 eV all of them do, a spread of 0.24 eV. The first polarisation lies at 23° from a and the last at 32° from c, 79° apart.", "Up to 9 eV, the mean ε₂, smoothed by 0.1 eV, has a peak of 8.4 at 4.9 eV.", "Light of 589 nm lies above the direct gap, so the index there is the real part of a complex one, which we haven't tested and which can change fast with the wavelength. The mean index rises by 0.0629 from 656 to 486 nm, for an Abbe number of 37.3, which doesn't count, since the crystal absorbs at or near those wavelengths.", "Sunlight (AM1.5G) offers 26.2 mA/cm² above the band gap of 1.58 eV, of which a film 500 nm thick on a mirror, with no reflection at its front, absorbs 21.0 by direct transitions. With only the radiative loss of a perfect absorber with that gap, a film's efficiency would be 24.6%.", "The remaining notes are on the crystal's structure and ground state.", "The crystal lies 51 meV per atom above another structure of this formula, one built by analogy in space group C2/m.", "The magnetic order is undecided, since the lowest states are too close to rank with confidence.", "The gap depends on the order: in r²SCAN+rVV10 and on the same k-points, another state, with a net moment of 3.0 μB per formula unit, has a gap that is 0.13 eV narrower."]}, "run_times": {"this_property": ["HSE06 single point with band energies (24 atoms, 12 k-points, bands at 8 k-points, spin-polarised): 74 s on 32 vCPUs (AMD EPYC).", "r²SCAN+rVV10 single point with independent-particle optics (24 atoms, 72 k-points, 296 bands, k·p interpolation between the k-points, spin-polarised): 3.0 min on 16 vCPUs (AMD EPYC).", "r²SCAN+rVV10 single point with independent-particle optics (24 atoms, 72 k-points, 1 k-point for the optics, 56 empty bands, spin-polarised): 1.7 min on 16 vCPUs (AMD EPYC).", "Together these used 1.9 vCPU-hours."]}}